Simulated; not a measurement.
{"formula": "KNa2Sb", "space_group": "Fm-3m", "property": "relaxed structure and formation energy", "method": {"name": "r²SCAN+rVV10", "program": "dft", "known_error": "On compounds with a large volume per atom in our tests, it missed measured formation enthalpies by 0.06 eV per atom and volumes by 1.7% on average. Its competing phases and elements may have used one too. Put on one zero, their energies agreed within 0.13 meV per atom in nine of ten, but about one magnetic run in fifty ended in another state."}, "notes": ["A learned potential took the relaxation's first steps, and DFT finished it. No distortion of lower symmetry was looked for, except any that an order of spins or orbitals brings, so the crystal may be unstable against one.", "The values with spin–orbit coupling rest on a further run, with no atom moved. All the others leave it out.", "The hull is built from a list of measured and predicted phases of these elements, in the same method. Most of those were relaxed by a learned potential and then loosely by DFT, which in a few left the potential's cell as it was.", "The formation energy is relative to bcc K, bcc Na and rhombohedral Sb.", "Our list of phases has no other structure of this formula, so none was compared.", "The gap in r²SCAN+rVV10 is typically 20 to 30% too narrow, by our tests.", "With spin–orbit coupling a gap in r²SCAN+rVV10 is usually too narrow, so it needn't be nearer the real one than the gap without."], "values": {"formation_energy_eV_per_atom": -0.589, "energy_above_hull_meV_per_atom": 0, "cohesive_energy_eV_per_atom": 2.08, "band_gap_eV": 1.49, "gap_is_direct": true, "least_direct_gap_eV": 1.49, "density_g_per_cm3": 3.05, "volume_Å3_per_atom": 28.19, "magnetic_order": "none", "formation_energy_with_spin_orbit_eV_per_atom": -0.588, "band_gap_with_spin_orbit_eV": 1.32, "least_direct_gap_with_spin_orbit_eV": 1.32, "dimensions_of_bonding": 3, "is_polar": false, "nearest_neighbours_Å": {"K–Na": 3.32, "Na–Sb": 3.32}, "neighbours": {"K": "8 Na at 3.32 Å and 6 Sb at 3.83 Å", "Na": "4 Sb at 3.32 Å, 4 K at 3.32 Å and 6 Na at 3.83 Å", "Sb": "8 Na at 3.32 Å and 6 K at 3.83 Å"}, "lowest_mixture_of_other_formulas": [{"formula": "Na3Sb", "space_group": "P6_3/mmc", "share_of_atoms": 0.5, "formation_energy_eV_per_atom": -0.56, "structure_is_from": "the Materials Project"}, {"formula": "K2NaSb", "space_group": "P6_3/mmc", "share_of_atoms": 0.5, "formation_energy_eV_per_atom": -0.581, "structure_is_by_analogy": true}], "energy_above_that_mixture_meV_per_atom": -18}, "measured": ["The measured melting point is 940 K, by thermal analysis (Villachica, thesis, 1966).", "Measured: band gap 1.0 eV (cubic, p-type photocathode).", "Measured: band gap 1.0 eV.", "Measured: band gap 1.0 eV (cubic, AlCu2Mn type, p-type)."], "structure": {"cell": {"a": 7.669}, "sites": [["K", "4a", 0, 0, 0], ["Na", "8c", 0.25, 0.25, 0.25], ["Sb", "4b", 0.5, 0.5, 0.5]], "relaxed_in": "r²SCAN+rVV10", "before_relaxation": {"source": "a calculated one from the Materials Project", "space_group": "Fm-3m", "cell": {"a": 7.705}, "sites": [["K", "4a", 0, 0, 0], ["Na", "8c", 0.25, 0.25, 0.25], ["Sb", "4b", 0.5, 0.5, 0.5]]}}, "notes_on_the_results": {"notes": ["The relaxed crystal is itself among the listed phases, one from the Materials Project, and the Materials Project or the COD lists a sample in its space group.", "No moments survive from a start with parallel spins.", "The band gap is direct, at Γ."]}, "run_times": {"relaxation_and_ground_state": ["r²SCAN+rVV10 single point, 3 runs (4 atoms): from 5 s (5×5×5 k-mesh, spin-polarised) to 7 s (7×7×7 k-mesh) on 4 vCPUs (AMD EPYC), summing to 18 s.", "r²SCAN+rVV10 relaxation (4 atoms, 5×5×5 k-mesh, 4 steps): 6 s on 4 vCPUs (AMD EPYC).", "r²SCAN+rVV10 single point with band energies, 2 runs (4 atoms, 5×5×5 k-mesh): 5 s (bands at 29 k-points) and 6 s (bands at 2 k-points) on 4 vCPUs (AMD EPYC).", "r²SCAN+rVV10+SOC single point with band energies (4 atoms, 4×4×4 k-mesh, bands at 7 k-points): 7 s on 4 vCPUs (AMD EPYC).", "r²SCAN+rVV10+SOC single point with band energies (4 atoms, 4×4×4 k-mesh, with a search for the band edges over many further k-points): 4 s on 16 vCPUs (AMD EPYC).", "Together these used 3.9 vCPU-minutes."]}}